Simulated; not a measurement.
{"formula": "ScPtSi3", "space_group": "P2/m", "property": "relaxed structure and formation energy", "method": {"name": "r²SCAN", "program": "dft", "known_error": "On alloys and other crystals with few anions or none in our tests, it missed measured formation enthalpies by 0.05 eV per atom and volumes by 1.5% on average. Its competing phases and elements may have used any of our builds. Put on one zero, their energies agreed within 0.13 meV per atom in nine of ten, but about one magnetic run in fifty ended in another state."}, "notes": ["A learned potential took the relaxation's first steps, and DFT finished it. No distortion of lower symmetry was looked for, except any that an order of spins or orbitals brings, so the crystal may be unstable against one.", "The values with spin–orbit coupling rest on a further run, with no atom moved. All the others leave it out.", "The hull is built from a list of measured and predicted phases of these elements, in the same method. Most of those were relaxed by a learned potential and then loosely by DFT, which in a few left the potential's cell as it was.", "In our tests the cohesive energies of 22 transition metals missed by 0.4 eV per atom on average, and a compound carries its elements' errors in proportion.", "The states at the Fermi level are averaged over about 0.1 eV.", "A label such as Si1 counts that element's sites, in the structure's order.", "The formation energy is relative to hcp Sc (ferromagnetic in r²SCAN, unlike the real metal; the moments lower that metal by about 40 meV per Sc atom), fcc Pt and diamond Si."], "structure": {"cell": {"a": 4.077, "b": 3.89, "c": 10.814, "beta": 100.69}, "sites": [["Sc", "2m", 0.1749, 0, 0.345], ["Pt", "2n", 0.3581, 0.5, 0.772], ["Si", "2m", 0.4633, 0, 0.1052], ["Si", "2n", 0.0682, 0.5, 0.1106], ["Si", "2n", 0.2772, 0.5, 0.5543]], "relaxed_in": "r²SCAN", "before_relaxation": {"source": "a calculated one from the Alexandria database", "space_group": "P2/m", "cell": {"a": 4.1, "b": 3.877, "c": 10.884, "beta": 100.76}, "sites": [["Sc", "2m", 0.1778, 0, 0.3474], ["Pt", "2n", 0.3625, 0.5, 0.7713], ["Si", "2m", 0.456, 0, 0.1038], ["Si", "2n", 0.0615, 0.5, 0.1102], ["Si", "2n", 0.2765, 0.5, 0.5534]]}}, "values": {"formation_energy_eV_per_atom": -0.696, "energy_above_hull_meV_per_atom": 67, "cohesive_energy_eV_per_atom": 5.44, "band_gap_eV": 0.0, "states_at_fermi_level_per_eV_per_atom": 0.24, "unenhanced_sommerfeld_coefficient_mJ_per_K2_per_mol_of_atoms": 0.56, "density_g_per_cm3": 6.39, "volume_Å3_per_atom": 16.85, "magnetic_order": "none", "formation_energy_with_spin_orbit_eV_per_atom": -0.692, "band_gap_with_spin_orbit_eV": 0.0, "states_at_fermi_level_with_spin_orbit_per_eV_per_atom": 0.25, "dimensions_of_bonding": 3, "is_polar": false, "nearest_neighbours_Å": {"Pt–Si": 2.32, "Si–Si": 2.34, "Sc–Si": 2.95}, "neighbours": {"Sc": "9 Si at 2.95 to 3.16 Å and 4 Pt (2 at 3.01 and 2 at 3.15 Å)", "Pt": "5 Si at 2.32 to 2.45 Å and 4 Sc (2 at 3.01 and 2 at 3.15 Å)", "Si1": "3 Si (1 at 2.35 and 2 at 2.53 Å), 2 Pt at 2.39 Å and 1 Sc at 3.04 Å", "Si2": "2 Pt at 2.33 and 2.45 Å, 3 Si (1 at 2.35 and 2 at 2.53 Å) and 2 Sc at 3.16 Å [2 more Si at 3.13 Å]", "Si3": "1 Pt at 2.32 Å, 2 Si at 2.34 and 2.35 Å and 6 Sc (2 at 2.95, 2 at 3.01 and 2 at 3.02 Å)"}, "shortest_distances_of_other_pairs_Å": {"Sc–Sc": 3.87, "Pt–Pt": 3.89}, "lowest_mixture_of_other_formulas": [{"formula": "ScPtSi", "space_group": "Pnma", "share_of_atoms": 0.6, "formation_energy_eV_per_atom": -1.272, "structure_is_from": "the Materials Project"}, {"formula": "Si", "share_of_atoms": 0.4}], "energy_above_that_mixture_meV_per_atom": 67}, "notes_on_the_results": {"notes": ["Another structure of this formula, one built by analogy with a form of ScNiSi₃, in space group Cmmm, lies 23 meV per atom above the crystal.", "No lower state came from starting with parallel spins."]}, "run_times": {"relaxation_and_ground_state": ["The learned potential PET-MAD, first guess at the structure, which DFT may not use (10 atoms): 13 s on 4 vCPUs (AMD EPYC).", "r²SCAN single point, 2 runs (10 atoms): 11 s (210 k-points, light settings) and 13 s (60 k-points, spin-polarised) on 4 vCPUs (Intel Xeon).", "r²SCAN single point, 3 runs (10 atoms): from 4 s (210 k-points, spin-polarised, light settings) to 23 s (528 k-points) on 16 vCPUs, summing to 34 s.", "r²SCAN relaxation, 2 runs (10 atoms, 6 steps): 8 s (240 k-points) and 18 s (528 k-points) on 16 vCPUs (AMD EPYC).", "r²SCAN single point with band energies (10 atoms, 280 k-points, bands at 374 k-points): 7 s on 16 vCPUs (AMD EPYC).", "r²SCAN single point with density of states (10 atoms, 112 k-points, 896-point k-mesh for the density of states): 8 s on 16 vCPUs (AMD EPYC).", "r²SCAN+SOC single point with density of states (10 atoms, 112 k-points, 896-point k-mesh for the density of states): 17 s on 16 vCPUs (AMD EPYC).", "Together these used 27 vCPU-minutes."]}}